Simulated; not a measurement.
{"series": "The residual resistivity of silicides with Zn on sites of Si, about 12 for each 100 of all the crystal's sites", "what_changes": "the host", "about": "These values are gathered from the members' own records, and the series may have further members that aren't given here. A pair of members is compared in the methods that have both. The methods disagree on it if two put it in opposite orders, each by more than any stated margin, and it's otherwise too close to tell if one is within that margin. Signs are counted likewise. A percentage is null where the mean size is within the margin. Agreement between methods doesn't show that they're right.", "quantities": [{"quantity": "the residual resistivity, in µΩ·cm", "methods_and_checks": ["The Kubo–Greenwood formula on plane-wave DFT in VASP, with our own extrapolation from an added scattering rate η to none, in three random supercells of about 200 sites, with their atoms at rest after relaxations by a learned potential and then PBEsol. The cells' scatter leaves a value unsure by several per cent or more, in all the methods alike, so close members' order is unsure. We didn't calculate whether a crystal would hold so much disorder. We compared about 680 of our results with about 3 defects for each 100 sites, in PBEsol, with the dilute limit by another method and program, which they needn't match exactly. In hosts with ample carriers, about 530 defects with no spin gave a median of 0.99 times that limit, with four fifths between 0.78 and 1.22 times, and all between 0.3 and 2.5. Another 70 weak scatterers, whose limit is under 5 µΩ·cm, gave 0.8 to 2.3 times, and 34 that were run with spin 0.2 to 1.9. In semimetals and other hosts with few carriers, 46 gave 0.1 to 3.3 times. That leaves out the cases that we call unresolved and ten whose guests lay in another place, and no larger amount was compared. The functionals share these errors, so their spread is no bound on them. This method narrowly passed its lab check on crystals. r²SCAN (or PBEsol, for three with moments) was off by a factor of 1.32 on average, where our limit for passing is 1.35, against the measured residual resistivities of 21 crystals with 2 to 26% of vacancies or solutes. It gave 0.6 to 1.3 times the measured value, but 3.5 times for one nitride whose perfect crystal is unstable. It put in the right order all ten pairs that differ only in amount, and whose measured values differ by over 20%. None had interstitials or exchanged atoms, and none was of NiAl, TiN, Ru, Mo, Rh or Ir."], "members": [{"member": "NiSi (MnP type), with 12.0 for each 100 of all its sites, which is 24% of its Si sites", "note": "A cell changed its shape by 9%, which a film's surroundings might not allow. So it may no longer have the named structure.", "r²SCAN": 42.0, "PBEsol": 41.2, "LDA": 41.2}, {"member": "TiSi2 (C54), with 11.9 for each 100 of all its sites, which is 18% of its Si sites", "r²SCAN": 64.8, "PBEsol": 63.2, "LDA": 63.9}], "agreement": {"margin": 2.0, "all methods": {"on_each_member's_sign": {"agree": 2, "disagree": 0}, "on_each_pair's_order": {"agree": 1, "disagree": 0}}, "PBEsol against r²SCAN": {"on_each_member's_sign": {"agree": 2, "disagree": 0}, "on_each_pair's_order": {"agree": 1, "disagree": 0}, "mean_difference": -1.2, "mean_absolute_difference_as_percent_of_the_mean_size": 2.2, "mean_absolute_difference_in_changes_between_members_as_percent_of_their_mean_size": 3.5}, "LDA against r²SCAN": {"on_each_member's_sign": {"agree": 2, "disagree": 0}, "on_each_pair's_order": {"agree": 1, "disagree": 0}, "mean_difference": -0.85, "mean_absolute_difference_as_percent_of_the_mean_size": 1.6, "mean_absolute_difference_in_changes_between_members_as_percent_of_their_mean_size": 0.4}}}]}